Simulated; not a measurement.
{"formula": "Ba2InGe3", "space_group": "Cm", "property": "Bader charges", "method": {"name": "r²SCAN, with Bader's analysis of the density", "program": "our DFT code", "known_error": "In our tests on over 100 crystals, our DFT code's and VASP's mean charges of an element differed by 0.01 e in the median, and by about 0.3 e at most, in perchlorates, where our DFT code's match a calculation with all the electrons."}, "notes": ["Sites are numbered by element in the order of the structure's list, and are given only where an element's atoms differ by 0.05 e or more.", "A Bader charge is not an oxidation state: in a salt it's usually smaller, and in an alloy it also counts how the atoms share the space.", "Our own script averages the atoms' charges, and gives any maximum of the density on a bond between two like atoms of a non-metal or metalloid to those atoms.", "Electrons between the atoms, as in an electride, count as an atom's unless the density has a maximum there."], "values": {"mean_charges_e": {"Ba": 1.21, "In": -0.28, "Ge": -0.71}, "charges_of_unlike_sites_e": {"Ge1": -0.74, "Ge2": -0.56, "Ge3": -0.85}, "mean_basin_volumes_Å3": {"Ba": 29.3, "In": 31.0, "Ge": 29.8}}, "structure": {"cell": {"a": 13.092, "b": 4.418, "c": 7.625, "beta": 125.69}, "sites": [["Ba", "2a", 0, 0, 0], ["Ba", "2a", 0.4973, 0, 0.5056], ["In", "2a", 0.2195, 0, 0.5562], ["Ge", "2a", 0.2935, 0, 0.9754], ["Ge", "2a", 0.7126, 0, 0.0528], ["Ge", "2a", 0.7888, 0, 0.4482]], "relaxed_in": "r²SCAN", "starting_structure": "a calculated one from the Alexandria database"}, "ground_state": {"method": "r²SCAN", "program": "our DFT code", "energy_above_hull_meV_per_atom": 51, "magnetic_order": "none"}, "run_times": {"this_property": ["Our DFT code, r²SCAN single point with Bader charges (6 atoms, 540 k-points): 48 s on 4 vCPUs (AMD EPYC)."]}}